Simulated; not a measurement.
{"material": "amorphous Hf₈₅Lu₉Si₆ oxynitride with 50% N", "nominal_atomic_percent": {"Hf": 33.15, "Lu": 3.51, "N": 30.5, "O": 30.5, "Si": 2.34}, "how_its_cells_were_made": "The learned potential PET-MAD-S 1.6 cooled 6 melts of about 100 atoms (starting temperature 4300 to 4500 K) at 97 to 300 K/ps, with its pressure corrected to DFT's, to 45% of their starting temperature, and then to 300 K in a few ps. VASP, in r²SCAN+rVV10 without spin, then relaxed each glass's atoms and volume at 0 K. Springs kept the hot anions from pairing. So fast a quench leaves more disorder than a real glass has, and the composition may really crystallise or unmix.", "cell": "Number 6 of 6. One cell's values scatter about the glass's.", "atoms_in_the_cell": {"Hf": 33, "Lu": 4, "N": 30, "O": 31, "Si": 2}, "structure": {"method": "A learned potential's quench, last relaxed in r²SCAN+rVV10 by our DFT code.", "cubic_cell_side_angstrom": 10.894, "positions_angstrom": {"Hf": [[5.77, 7.13, 5.83], [3.24, 9.21, 6.7], [9.14, 4.15, 10.02], [2.11, 1.93, 8.31], [6.15, 9.37, 0.49], [9.11, 7.24, 10.71], [0.85, 6.67, 8.26], [5.58, 10.35, 4.18], [9.78, 1.52, 7.46], [8.76, 6.78, 7.47], [2.67, 6.42, 5.29], [3.42, 0.73, 1.3], [3.1, 8.0, 0.01], [5.75, 9.12, 8.36], [6.13, 6.15, 10.28], [4.01, 3.36, 5.13], [7.58, 1.33, 9.95], [6.8, 3.92, 7.9], [0.28, 3.97, 5.8], [7.93, 9.49, 6.08], [0.2, 9.79, 5.96], [9.49, 4.37, 2.23], [6.74, 2.16, 2.05], [1.6, 3.74, 2.89], [1.31, 4.78, 10.7], [2.6, 8.71, 3.17], [8.85, 1.43, 4.2], [5.19, 1.28, 7.13], [10.18, 6.83, 4.41], [2.32, 0.75, 4.33], [3.4, 4.78, 7.99], [10.62, 9.73, 2.16], [7.37, 7.63, 2.92]], "Lu": [[4.53, 3.14, 10.31], [10.76, 9.94, 9.65], [4.48, 5.43, 2.4], [7.07, 4.41, 4.57]], "N": [[7.25, 7.47, 0.79], [3.82, 8.18, 4.93], [9.4, 0.13, 5.89], [7.18, 8.05, 7.37], [10.05, 0.84, 2.67], [3.63, 10.54, 3.1], [8.18, 3.15, 3.24], [5.96, 2.08, 8.88], [6.04, 10.43, 6.44], [9.97, 5.66, 0.65], [8.0, 2.97, 0.44], [3.57, 2.81, 7.2], [6.86, 8.56, 4.7], [5.23, 4.85, 8.88], [1.73, 5.41, 6.78], [0.13, 3.22, 1.15], [8.54, 2.92, 8.49], [1.93, 2.78, 4.74], [0.97, 9.93, 4.02], [5.06, 7.9, 10.04], [10.06, 7.77, 8.85], [2.19, 6.48, 9.77], [9.69, 8.21, 5.92], [0.04, 4.69, 3.74], [2.85, 1.2, 10.17], [7.0, 0.75, 3.66], [4.11, 9.98, 0.25], [4.07, 10.56, 8.19], [7.99, 5.73, 9.31], [2.43, 3.66, 9.43]], "O": [[1.26, 7.19, 4.06], [8.54, 5.91, 3.5], [6.89, 10.11, 9.62], [6.15, 3.01, 6.17], [10.87, 4.97, 9.08], [0.35, 0.34, 0.47], [3.61, 7.37, 1.88], [9.15, 0.39, 9.07], [9.98, 5.63, 6.2], [2.65, 4.59, 1.35], [5.99, 6.26, 3.79], [4.31, 1.28, 5.04], [9.51, 2.8, 5.7], [0.49, 2.77, 7.48], [2.2, 10.83, 6.13], [6.86, 0.5, 0.84], [9.4, 8.31, 3.06], [1.76, 1.6, 2.29], [1.56, 8.21, 6.88], [6.04, 9.21, 2.47], [4.74, 2.14, 1.35], [5.46, 4.81, 0.68], [2.09, 9.38, 9.59], [4.4, 5.34, 6.01], [0.51, 0.21, 7.88], [1.5, 8.88, 1.45], [9.72, 9.05, 0.46], [5.34, 3.6, 3.54], [3.0, 4.97, 3.92], [7.17, 5.56, 6.46], [4.49, 7.73, 7.37]], "Si": [[3.3, 10.53, 9.71], [0.18, 1.56, 1.52]]}}, "density": {"method": "The volume that VASP's r²SCAN+rVV10 gave after the learned potential's quench.", "known_error": "It was 4% from the measured density (root mean square) in 45 oxide glasses and dense films.", "g_per_cm3": 9.71}, "thermal_conductivity": {"method": "Calculated by the harmonic theory of Allen and Feldman, in r²SCAN+rVV10 without spin, by our plane-wave PAW DFT code. That relaxed the cell's atoms again at its volume, to 0.003 eV/Å, and found its force constants by perturbation theory, at 500 eV and Γ. They were interpolated to 4×4×4 wavevectors, with the long-ranged forces of the Born charges. A mode's diffusivity sums its couplings to the others by the heat flux, and we gave that sum's delta function a Gaussian's standard deviation of 1.2 meV, which is four spacings of the lower half of the modes. The modes have Bose–Einstein statistics, and the structure is frozen at every temperature. Anharmonicity, the long free paths of sound waves, any electrons' heat and a film's interfaces are left out.", "known_error": "It usually reads low, and it failed its check on films. For about 55 bulk oxide glasses at room temperature, it gave a median 0.8 of the measured value, and 0.65 to 1.1 for eight in ten. About a quarter of those were measured as diffusivities, which we multiplied by our own heat capacities. For 19 oxide and nitride films the median was 0.8 too, but that range was 0.5 to 1.6, and it predicted the changes between one laboratory's films no better than assuming none. In–Zn and In–Ga–Zn oxides read 0.45 to 0.75, and no oxide of Hf or Zr could be checked. Other temperatures are nearly unchecked, and the cold values can be much lower still, as Si₃N₄'s was at 100 K.", "at_300_k_w_per_m_k": 0.782, "along_x_y_and_z_at_300_k_w_per_m_k": [0.744, 0.786, 0.816], "by_temperature_w_per_m_k": {"100 K": 0.406, "150 K": 0.542, "200 K": 0.647, "250 K": 0.725, "300 K": 0.782, "400 K": 0.853, "500 K": 0.894, "600 K": 0.918}}, "dielectric_response": {"method": "Perturbation theory in r²SCAN+rVV10 by our DFT code, on a shifted 2×2×2 mesh, with the ions' part from the harmonic modes at Γ. One soft mode can dominate that part in a cell.", "known_error": "These weren't themselves checked against measurements. In 356 oxide cells both constants were a median 2% above those of a method in VASP, whose static constant erred by about 25% against measured oxides. That one was 1.6 to 1.8 times too high for five of nine films with much La or Zr, and only 0.4 to 0.6 of the four highest measured constants, those of Nb₂O₅, SrTa₂O₆, LaLuO₃ and a bismuth borate.", "electronic_dielectric_constant": 5.7, "static_dielectric_constant": 22.2, "mean_born_charges_e": {"Hf": 4.81, "Lu": 3.86, "N": -3.26, "O": -2.66, "Si": 3.12}}, "notes_on_the_results": {"remarks": ["2 of the 6 melts showed Bragg peaks at first, and ended amorphous only when cooled again, faster."]}, "run_times": ["r²SCAN+rVV10 relaxation, perturbation theory with a field and Allen–Feldman sums in our DFT code (100 atoms): 1,220 s on 16 vCPUs (AMD EPYC)."]}